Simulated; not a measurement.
{"formula": "K2Pb3(CO3)3F2", "space_group": "P6_3/mmc", "property": "infrared spectrum", "method": {"name": "r²SCAN+rVV10, from the harmonic vibrations at Γ and the Born charges, with the response to a field in r²SCAN", "program": "dft", "known_error": "In our tests of r²SCAN on 200 measured infrared and Raman lines of 41 crystals, half of the frequencies were within 1.6% and nine in ten within 7%, soft ones worst, but no intensity was compared with a measurement."}, "notes": ["By symmetry, the optical modes are 7A1g + 8E1g + 11E2g, seen in Raman spectra alone; 8A2u + 10E1u, seen in infrared spectra alone; and A1u + 2A2g + 9B1g + 2B1u + B2g + 7B2u + 8E2u, seen in neither.", "Only a few kinds of bond are examined in naming a mode's motion, so it may also stretch others.", "The lines are at their harmonic, transverse frequencies. Stability away from Γ wasn't calculated. Intensities are areas, averaged over directions and for a mole of the formula as it's written. A relative one has the largest as 100, and is null where symmetry forbids the line. Brackets give the direction of the field that is absorbed. Only the main shares of the kinetic energy are given.", "The values leave out spin–orbit coupling.", "The remaining notes are on the crystal's structure and ground state.", "The gap in r²SCAN+rVV10 is typically 20 to 30% too narrow, by our tests.", "With spin–orbit coupling a gap in r²SCAN+rVV10 is usually too narrow, so it needn't be nearer the real one than the gap without."], "caution": "The crystal's structure or ground state is in some doubt; see the notes after the results.", "values": {"infrared_active_lines": 18, "strongest_line_cm-1": 1436, "its_intensity_km_per_mol": 7003, "total_intensity_km_per_mol": 11928, "highest_polar_longitudinal_frequency_cm-1": 1501, "lines": [{"frequency_cm-1": 21, "symmetry": "E2u", "relative_intensity": null, "raman_active": false, "kinetic_energy": "Pb 76%"}, {"frequency_cm-1": 25, "symmetry": "E2g", "relative_intensity": null, "raman_active": true, "kinetic_energy": "Pb 64%, O 20%"}, {"frequency_cm-1": 35, "symmetry": "E1u (⊥ c)", "relative_intensity": 0, "raman_active": false, "kinetic_energy": "Pb 75%, O 16%"}, {"frequency_cm-1": 46, "symmetry": "B1g", "relative_intensity": null, "raman_active": false, "kinetic_energy": "Pb 76%"}, {"frequency_cm-1": 48, "symmetry": "E1g", "relative_intensity": null, "raman_active": true, "kinetic_energy": "Pb 72%"}, {"frequency_cm-1": 50, "symmetry": "E2g", "relative_intensity": null, "raman_active": true, "kinetic_energy": "Pb 73%"}, {"frequency_cm-1": 60, "symmetry": "B2u", "relative_intensity": null, "raman_active": false, "kinetic_energy": "Pb 68%, O 19%"}, {"frequency_cm-1": 71, "symmetry": "E2u", "relative_intensity": null, "raman_active": false, "kinetic_energy": "O 56%, Pb 22%", "motion": "shifts CO₃ groups"}, {"frequency_cm-1": 73, "symmetry": "E1u (⊥ c)", "relative_intensity": 16, "raman_active": false, "kinetic_energy": "O 60%, Pb 21%", "motion": "shifts CO₃ groups"}, {"frequency_cm-1": 82, "symmetry": "A1g", "relative_intensity": null, "raman_active": true, "kinetic_energy": "Pb 86%"}, {"frequency_cm-1": 85, "symmetry": "A2u (∥ c)", "relative_intensity": 0, "raman_active": false, "kinetic_energy": "O 43%, Pb 43%"}, {"frequency_cm-1": 87, "symmetry": "B1g", "relative_intensity": null, "raman_active": false, "kinetic_energy": "O 43%, Pb 41%"}, {"frequency_cm-1": 90, "symmetry": "E2g", "relative_intensity": null, "raman_active": true, "kinetic_energy": "F 48%, Pb 24%, O 17%"}, {"frequency_cm-1": 91, "symmetry": "E1u (⊥ c)", "relative_intensity": 0, "raman_active": false, "kinetic_energy": "F 46%, Pb 19%, K 18%"}, {"frequency_cm-1": 91, "symmetry": "E1g", "relative_intensity": null, "raman_active": true, "kinetic_energy": "O 35%, K 29%, Pb 25%"}, {"frequency_cm-1": 95, "symmetry": "E2g", "relative_intensity": null, "raman_active": true, "kinetic_energy": "O 35%, K 32%, Pb 25%"}, {"frequency_cm-1": 103, "symmetry": "E1g", "relative_intensity": null, "raman_active": true, "kinetic_energy": "F 51%, K 38%"}, {"frequency_cm-1": 104, "symmetry": "E2u", "relative_intensity": null, "raman_active": false, "kinetic_energy": "F 48%, K 48%"}, {"frequency_cm-1": 105, "symmetry": "A2u (∥ c)", "relative_intensity": 1, "raman_active": false, "kinetic_energy": "Pb 47%, O 33%"}, {"frequency_cm-1": 116, "symmetry": "B1g", "relative_intensity": null, "raman_active": false, "kinetic_energy": "Pb 58%, O 19%, K 16%"}, {"frequency_cm-1": 116, "symmetry": "E2u", "relative_intensity": null, "raman_active": false, "kinetic_energy": "O 45%, F 33%, K 18%"}, {"frequency_cm-1": 122, "symmetry": "E1g", "relative_intensity": null, "raman_active": true, "kinetic_energy": "O 63%, F 25%"}, {"frequency_cm-1": 122, "symmetry": "E1u (⊥ c)", "relative_intensity": 0, "raman_active": false, "kinetic_energy": "K 42%, F 30%, O 18%"}, {"frequency_cm-1": 123, "symmetry": "E2g", "relative_intensity": null, "raman_active": true, "kinetic_energy": "O 51%, K 38%"}, {"frequency_cm-1": 125, "symmetry": "E1u (⊥ c)", "relative_intensity": 16, "raman_active": false, "kinetic_energy": "O 48%, K 20%", "motion": "shifts CO₃ groups"}, {"frequency_cm-1": 125, "symmetry": "E2g", "relative_intensity": null, "raman_active": true, "kinetic_energy": "O 42%, F 35%"}, {"frequency_cm-1": 132, "symmetry": "E1g", "relative_intensity": null, "raman_active": true, "kinetic_energy": "O 79%", "motion": "turns CO₃ groups"}, {"frequency_cm-1": 134, "symmetry": "E2u", "relative_intensity": null, "raman_active": false, "kinetic_energy": "O 73%, K 16%", "motion": "turns CO₃ groups"}, {"frequency_cm-1": 143, "symmetry": "B2g", "relative_intensity": null, "raman_active": false, "kinetic_energy": "O 100%", "motion": "turns CO₃ groups"}, {"frequency_cm-1": 143, "symmetry": "A2g", "relative_intensity": null, "raman_active": false, "kinetic_energy": "O 100%", "motion": "turns CO₃ groups"}, {"frequency_cm-1": 156, "symmetry": "A1u", "relative_intensity": null, "raman_active": false, "kinetic_energy": "O 100%", "motion": "turns CO₃ groups"}, {"frequency_cm-1": 156, "symmetry": "B1u", "relative_intensity": null, "raman_active": false, "kinetic_energy": "O 100%", "motion": "turns CO₃ groups"}, {"frequency_cm-1": 156, "symmetry": "A1g", "relative_intensity": null, "raman_active": true, "kinetic_energy": "K 63%, O 21%"}, {"frequency_cm-1": 158, "symmetry": "B2u", "relative_intensity": null, "raman_active": false, "kinetic_energy": "K 53%, Pb 25%, O 17%"}, {"frequency_cm-1": 169, "symmetry": "B1g", "relative_intensity": null, "raman_active": false, "kinetic_energy": "K 52%, O 24%, Pb 15%"}, {"frequency_cm-1": 173, "symmetry": "A2u (∥ c)", "relative_intensity": 0, "raman_active": false, "kinetic_energy": "K 49%, Pb 24%, O 20%"}, {"frequency_cm-1": 179, "symmetry": "E2g", "relative_intensity": null, "raman_active": true, "kinetic_energy": "O 84%", "motion": "turns CO₃ groups"}, {"frequency_cm-1": 180, "symmetry": "E1g", "relative_intensity": null, "raman_active": true, "kinetic_energy": "O 83%", "motion": "turns CO₃ groups"}, {"frequency_cm-1": 180, "symmetry": "A2u (∥ c)", "relative_intensity": 5, "raman_active": false, "kinetic_energy": "O 41%, K 31%, Pb 15%"}, {"frequency_cm-1": 206, "symmetry": "B1g", "relative_intensity": null, "raman_active": false, "kinetic_energy": "O 56%, K 19%, C 15%", "motion": "shifts CO₃ groups"}, {"frequency_cm-1": 210, "symmetry": "E1u (⊥ c)", "relative_intensity": 1, "raman_active": false, "kinetic_energy": "O 93%", "motion": "turns CO₃ groups"}, {"frequency_cm-1": 210, "symmetry": "E2u", "relative_intensity": null, "raman_active": false, "kinetic_energy": "O 93%", "motion": "turns CO₃ groups"}, {"frequency_cm-1": 210, "symmetry": "A2g", "relative_intensity": null, "raman_active": false, "kinetic_energy": "O 100%", "motion": "turns CO₃ groups"}, {"frequency_cm-1": 210, "symmetry": "B1u", "relative_intensity": null, "raman_active": false, "kinetic_energy": "O 100%", "motion": "turns CO₃ groups"}, {"frequency_cm-1": 213, "symmetry": "B2u", "relative_intensity": null, "raman_active": false, "kinetic_energy": "O 42%, K 38%"}, {"frequency_cm-1": 214, "symmetry": "A1g", "relative_intensity": null, "raman_active": true, "kinetic_energy": "O 49%, K 32%", "motion": "shifts CO₃ groups"}, {"frequency_cm-1": 294, "symmetry": "A2u (∥ c)", "relative_intensity": 14, "raman_active": false, "kinetic_energy": "F 92%", "motion": "stretches Pb–F"}, {"frequency_cm-1": 402, "symmetry": "B1g", "relative_intensity": null, "raman_active": false, "kinetic_energy": "F 86%", "motion": "stretches Pb–F"}, {"frequency_cm-1": 425, "symmetry": "A1g", "relative_intensity": null, "raman_active": true, "kinetic_energy": "F 94%", "motion": "stretches Pb–F"}, {"frequency_cm-1": 427, "symmetry": "B2u", "relative_intensity": null, "raman_active": false, "kinetic_energy": "F 94%", "motion": "stretches Pb–F"}, {"frequency_cm-1": 682, "symmetry": "E2g", "relative_intensity": null, "raman_active": true, "kinetic_energy": "O 92%", "motion": "bends CO₃ groups"}, {"frequency_cm-1": 682, "symmetry": "E1g", "relative_intensity": null, "raman_active": true, "kinetic_energy": "O 92%", "motion": "bends CO₃ groups"}, {"frequency_cm-1": 685, "symmetry": "E1u (⊥ c)", "relative_intensity": 2, "raman_active": false, "kinetic_energy": "O 92%", "motion": "bends CO₃ groups"}, {"frequency_cm-1": 685, "symmetry": "E2g", "relative_intensity": null, "raman_active": true, "kinetic_energy": "O 92%", "motion": "bends CO₃ groups"}, {"frequency_cm-1": 686, "symmetry": "E2u", "relative_intensity": null, "raman_active": false, "kinetic_energy": "O 92%", "motion": "bends CO₃ groups"}, {"frequency_cm-1": 686, "symmetry": "E1u (⊥ c)", "relative_intensity": 6, "raman_active": false, "kinetic_energy": "O 92%", "motion": "bends CO₃ groups"}, {"frequency_cm-1": 839, "symmetry": "A2u (∥ c)", "relative_intensity": 1, "raman_active": false, "kinetic_energy": "C 79%, O 21%", "motion": "bends CO₃ groups"}, {"frequency_cm-1": 843, "symmetry": "B2u", "relative_intensity": null, "raman_active": false, "kinetic_energy": "C 77%, O 22%", "motion": "bends CO₃ groups"}, {"frequency_cm-1": 851, "symmetry": "A2u (∥ c)", "relative_intensity": 0, "raman_active": false, "kinetic_energy": "C 79%, O 21%", "motion": "bends CO₃ groups"}, {"frequency_cm-1": 851, "symmetry": "B1g", "relative_intensity": null, "raman_active": false, "kinetic_energy": "C 78%, O 21%", "motion": "bends CO₃ groups"}, {"frequency_cm-1": 861, "symmetry": "A1g", "relative_intensity": null, "raman_active": true, "kinetic_energy": "C 79%, O 21%", "motion": "bends CO₃ groups"}, {"frequency_cm-1": 861, "symmetry": "B1g", "relative_intensity": null, "raman_active": false, "kinetic_energy": "C 79%, O 21%", "motion": "bends CO₃ groups"}, {"frequency_cm-1": 1074, "symmetry": "B2u", "relative_intensity": null, "raman_active": false, "kinetic_energy": "O 100%", "motion": "stretches C–O symmetrically"}, {"frequency_cm-1": 1074, "symmetry": "A1g", "relative_intensity": null, "raman_active": true, "kinetic_energy": "O 100%", "motion": "stretches C–O symmetrically"}, {"frequency_cm-1": 1075, "symmetry": "A2u (∥ c)", "relative_intensity": 0, "raman_active": false, "kinetic_energy": "O 100%", "motion": "stretches C–O symmetrically"}, {"frequency_cm-1": 1075, "symmetry": "B2u", "relative_intensity": null, "raman_active": false, "kinetic_energy": "O 100%", "motion": "stretches C–O symmetrically"}, {"frequency_cm-1": 1075, "symmetry": "B1g", "relative_intensity": null, "raman_active": false, "kinetic_energy": "O 100%", "motion": "stretches C–O symmetrically"}, {"frequency_cm-1": 1075, "symmetry": "A1g", "relative_intensity": null, "raman_active": true, "kinetic_energy": "O 100%", "motion": "stretches C–O symmetrically"}, {"frequency_cm-1": 1414, "symmetry": "E2g", "relative_intensity": null, "raman_active": true, "kinetic_energy": "C 73%, O 27%", "motion": "stretches C–O antisymmetrically"}, {"frequency_cm-1": 1414, "symmetry": "E1g", "relative_intensity": null, "raman_active": true, "kinetic_energy": "C 73%, O 27%", "motion": "stretches C–O antisymmetrically"}, {"frequency_cm-1": 1429, "symmetry": "E1u (⊥ c)", "relative_intensity": 6, "raman_active": false, "kinetic_energy": "C 74%, O 26%", "motion": "stretches C–O antisymmetrically"}, {"frequency_cm-1": 1430, "symmetry": "E2g", "relative_intensity": null, "raman_active": true, "kinetic_energy": "C 74%, O 26%", "motion": "stretches C–O antisymmetrically"}, {"frequency_cm-1": 1435, "symmetry": "E2u", "relative_intensity": null, "raman_active": false, "kinetic_energy": "C 74%, O 26%", "motion": "stretches C–O antisymmetrically"}, {"frequency_cm-1": 1436, "symmetry": "E1u (⊥ c)", "relative_intensity": 100, "raman_active": false, "kinetic_energy": "C 74%, O 26%", "motion": "stretches C–O antisymmetrically"}]}, "structure": {"cell": {"a": 5.272, "c": 23.001}, "sites": [["K", "4f", "1/3", "2/3", 0.6533], ["Pb", "2c", "1/3", "2/3", 0.25], ["Pb", "4f", "1/3", "2/3", 0.0463], ["C", "2b", 0, 0, 0.25], ["C", "4e", 0, 0, 0.0649], ["O", "6h", 0.8589, 0.7178, 0.25], ["O", "12k", 0.1411, 0.2822, 0.5646], ["F", "4f", "1/3", "2/3", 0.1451]], "relaxed_in": "r²SCAN+rVV10", "starting_structure": "a measured one from the Crystallography Open Database"}, "ground_state": {"method": "r²SCAN+rVV10", "program": "dft", "energy_above_hull_meV_per_atom": 2, "magnetic_order": "none"}, "notes_on_the_results": {"notes": ["The Born charges, as means over directions and each element's atoms, are 1.28 for K, 3.46 for Pb, 1.95 for C, −1.75 for O and −1.52 for F. A line's dipole needn't follow from the mean Born charges, since their principal values run from 0.11 to 2.90 for C, from −2.44 to −0.55 for O and from −3.15 to −0.70 for F.", "The remaining notes are on the crystal's structure and ground state.", "The ground state's band edges weren't searched for again with spin–orbit coupling, so its gap with that may be too wide."]}, "run_times": {"this_property": ["r²SCAN+rVV10 finite-difference Γ-point phonons with their ground state (38 atoms, 25 k-points): 2.2 min on 16 vCPUs (AMD EPYC).", "r²SCAN DFPT permittivity and Born charges with their ground state (38 atoms, 25 k-points, further k-points of its own for the field's response): 44 s on 16 vCPUs (AMD EPYC).", "Together these used 47 vCPU-minutes."]}}